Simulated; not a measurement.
{"formula": "NaIn", "space_group": "Fd-3m", "property": "phonon-limited electrical resistivity", "method": {"name": "Harmonic phonons and their coupling to the electrons by linear response in r²SCAN, without spin–orbit coupling, and then the Boltzmann equation, whose result our own script scales to the converged plasma energy", "program": "dft", "known_error": "In our tests it gave 0.35 to 1.6 times the measured resistivities of 37 compounds, and typically 0.85 times."}, "notes": ["The mesh of phonons stands for a supercell 13 Å wide. The electrons' smearing of 0.4 eV, with which the phonons were calculated, can hide a weak charge-density wave. For the sums over the Fermi surface, the phonons and their coupling were interpolated onto a much denser mesh.", "The wire is a square one along an edge of the cubic cell, whose walls scatter every electron diffusely. Wires in other directions may differ: in our two tests on cubic metals, they gave up to 7% more in NiAl, and about twice as much in ReO₃.", "In our tests on 20 superconductors, λ in r²SCAN was typically 1.5 times the value inferred from experiment."], "caution": "The crystal's structure or ground state is in some doubt; see the notes after the results.", "structure": {"origin_choice": 2, "cell": {"a": 7.322}, "sites": [["Na", "8a", 0.125, 0.125, 0.125], ["In", "8b", 0.375, 0.375, 0.375]], "relaxed_in": "r²SCAN", "starting_structure": "a measured one from the Crystallography Open Database"}, "values": {"resistivity_300K_microohm_cm": 28, "resistivity_rise_300K_percent_per_K": 0.34, "resistivity_77K_microohm_cm": 6.0, "resistivity_of_8nm_wire_along_best_of_three_axes_300K_microohm_cm": 97, "current_weighted_mean_free_path_300K_nm": 19, "drude_lifetime_300K_fs": 21, "electronic_thermal_conductivity_by_wiedemann_franz_300K_W_per_m_K": 26, "plasma_energy_eV": 2.9, "root_mean_square_fermi_speed_1e6_m_per_s": 0.71, "states_of_both_spins_at_fermi_level_per_eV_per_atom": 0.16, "electron_phonon_coupling_lambda": 0.22, "transport_electron_phonon_coupling": 0.22, "phonon_energy_below_which_half_of_the_transport_coupling_lies_meV": 9.8, "phonon_energy_below_which_half_of_the_resistivity_at_77K_lies_meV": 9.2}, "ground_state": {"method": "r²SCAN", "program": "dft", "energy_above_hull_meV_per_atom": 0, "magnetic_order": "none"}, "notes_on_the_results": {"notes": ["In μΩ cm, the resistivity is 1207 times the transport coupling, λ_tr, over the square of the plasma energy in eV, times 0.98 for how fully 300 K excites the phonons, and times 0.93 for the rest: the current favours the states that scatter least, and the bands change within kT of the Fermi level. The rise with temperature and the value at 77 K are by Ziman's formula, which at 77 K lay 10 to 80% above the full Boltzmann equation in our tests.", "The mean free path isn't scaled to the converged plasma energy, and its convergence with the mesh for the Fermi surface wasn't checked. With an eighth of the points on the mesh for the Fermi surface, the resistivity comes out 3% higher, and the wire's differs by 1%. The full mesh's density of states is within 3% of the converged one. The phonons' own mesh wasn't refined. At q = (0.5, 0.5, 0.5) in the reciprocal axes of the cell that is given, where a distortion would double the primitive cell, the phonons are merely interpolated, so an instability there could be missed.", "The remaining notes are on the crystal's structure and ground state.", "Learned potentials relaxed some other structures of this formula and put them higher, and DFT didn't calculate them, so one may still be lower."]}, "run_times": {"this_property": ["r²SCAN single point (4 atoms, 5×5×5 k-mesh): 4 s on 4 vCPUs (Intel Xeon).", "r²SCAN relaxation, 2 runs (4 atoms, 4 steps): 7 s (7×7×7 k-mesh) and 16 s (13×13×13 k-mesh) on 4 vCPUs (Intel Xeon).", "r²SCAN DFPT electron–phonon coupling with its ground state, Boltzmann resistivity and Eliashberg equations (4 atoms, 432 k-points, 16-point q-mesh, 8,192-point fine k- and q-mesh): 8.2 min on 16 vCPUs (Intel Xeon).", "Together these used 2.2 vCPU-hours."]}}